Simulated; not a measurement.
{"formula": "Ba5Sb4", "space_group": "Cmce", "property": "point defect", "of": {"defect": "As on Sb's site", "site": ["Sb", "8d", 0.1987, 0, 0]}, "method": {"name": "HSE06 supercell at one k-point, with the atoms held where r²SCAN+rVV10 left them after a search in PBEsol, and corrected for its size", "program": "VASP 6.6.1, with our DFT code for the band gap and the permittivities, and pydefect 0.10.1 for the correction"}, "notes": ["Charges from +2 to −2 were calculated, in a supercell of 54 atoms whose images lie 12.8 Å apart. There, at one mean-value k-point, away from Γ, VASP relaxed 19 defect structures with PBEsol, and then, with r²SCAN+rVV10, the best at each charge that the defect held. A relaxation stops, often at its first step in the second functional, once it is predicted to gain under 4 meV more in the first or 8 meV in the second, and that gain is counted. One that runs out of steps may have up to 50 meV left. The size correction (after Kumagai and Oba) uses a static permittivity of 18 to 20 by axis. Of two sites it is on the one that is lowest at a charge of 0, by 0.18 eV in PBEsol. Its other charges were started only there, and on another site its levels may differ.", "An electron that might trap itself beside it wasn't sought. Only the nearest neighbours are listed, so longer bonds may be left out."], "caution": "Some of these results are doubtful; see the notes after them.", "structure": {"cell": {"a": 17.788, "b": 9.055, "c": 9.102}, "sites": [["Ba", "4a", 0, 0, 0], ["Ba", "16g", 0.1462, 0.1697, 0.3342], ["Sb", "8d", 0.1987, 0, 0], ["Sb", "8f", 0, 0.1129, 0.6127]], "relaxed_in": "r²SCAN+rVV10", "starting_structure": "a measured one from the Crystallography Open Database"}, "values": {"host_band_gap_eV": 0.73, "stable_charges": null, "transition_levels": [{"charges": "0/-2", "above_valence_band_eV": null, "below_conduction_band_eV": null}]}, "ground_state": {"method": "r²SCAN+rVV10", "program": "our DFT code", "energy_above_hull_meV_per_atom": 0, "magnetic_order": "none"}, "notes_on_the_results": {"notes": ["VASP then ran HSE06 on two of the defect's structures and on the perfect cell, with the atoms held. Those are the states that were stable in r²SCAN or might become so, and the hybrid hasn't tested any other charge. The valence-band top is the perfect cell's highest level, moved by r²SCAN's step from its k-point to the true top, and the gap of 0.7 eV is HSE06's by our DFT code. These values leave out spin–orbit coupling, which narrows the ground state's gap by 0.02 eV.", "The study in r²SCAN has these doubts. At a charge of −2, but for the move of the conduction-band bottom to HSE06's, electrons are bound hardly more deeply than in the perfect crystal, if at all, and may lie on the host. So that charge isn't counted. Whether a charge more positive than −1 is stable isn't known, since that turns on an energy that this method can't give. Whether a charge more negative than −1 is stable isn't known, since that turns on an energy that this method can't give. The hybrid ran only on its structures, so a level beside a charge of −2 isn't settled here either.", "As the Fermi level rises through the gap, the defect's charge seems to go from 0 to −2. (0/−2) isn't settled: at a charge of −1, its hole might trap itself in so polar a crystal, and no distortion that would trap it was calculated. Whatever that state's energy, the charges 0 and −2 cross 0.51 eV above the valence-band top and 0.22 eV below the conduction-band bottom. The charge of 0 may not be stable at all, since the state at a charge of −1 may lie lower. No positive state was found to be stable in the gap.", "Counting from the valence-band top, the study from r²SCAN+rVV10's energies, in the same gap, has (0/−2) unsettled at 0.47 eV. Not all of that study's levels are settled.", "At a charge of 0, it has 7 Ba at 3.35 to 3.46 Å, where Sb had 7 Ba at 3.48 to 3.54 Å. At a charge of −2, it has 7 Ba at 3.34 to 3.45 Å, where Sb had 7 Ba at 3.48 to 3.54 Å.", "The remaining notes are on the crystal's structure and ground state.", "In r²SCAN+rVV10, a gap as narrow as this crystal's is often half the real one, or less."], "on_the_method": {"known_error": "This sort of defect wasn't checked systematically, but donors' levels deeper than 0.1 eV were 0.3 eV from measured ones on average, and anion vacancies' 0.5 eV."}}, "run_times": {"this_property": ["Our DFT code, r²SCAN single point, 2 runs (18 atoms): 23 s (3×3×3 k-mesh) and 34 s (72 k-points) on 4 vCPUs (Intel Xeon).", "Our DFT code, r²SCAN single point with band energies, 2 runs (18 atoms, 36 k-points): 17 s (bands at 52 k-points) and 17 s (bands at 46 k-points) on 16 vCPUs (AMD EPYC).", "Our DFT code, r²SCAN single point with band energies, 2 runs (18 atoms, 36 k-points): 26 s (bands at 7 k-points) and 2.1 min (bands at 33 k-points) on 4 vCPUs (Intel Xeon).", "Our DFT code, HSE06 single point with band energies (18 atoms, 3×3×3 k-mesh, bands at 5 k-points): 6.2 min on 32 vCPUs (AMD EPYC).", "Our DFT code, r²SCAN single point with band energies (18 atoms, 36 k-points, bands at 4 k-points): 33 s on 4 vCPUs (AMD EPYC).", "Our DFT code, r²SCAN DFPT Γ-point phonons, permittivity and Born charges with their ground state (18 atoms, 36 k-points, further k-points of its own for the field's response): 2.6 min on 16 vCPUs (AMD EPYC).", "pydefect, finite-size charge corrections, 20 runs: 2 to 3 s each on 4 vCPUs (AMD EPYC), summing to 44 s.", "Its runs, timed or not, include those on the perfect crystal, and the semilocal search for the defect's structures."]}}